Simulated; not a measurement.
{"formula": "AlRuIrO6", "space_group": "P-31c", "property": "Mössbauer parameters", "of": {"nucleus": "193Ir"}, "method": {"name": "r²SCAN", "program": "dft", "known_error": "These runs use the DFT code's usual PAW data, as the ground state did."}, "notes": ["The hyperfine field rests on the calculated magnetic order, leaves out its orbital and dipolar parts, which can be as large, and isn't given as a value. It has hardly been tested at this nucleus, and may be several times off.", "Spin–orbit coupling is left out, which can move the gradients at and beside Ir. In our tests it moved some heavy elements' by next to nothing, and Bi's in Bi₂Se₃ by over half.", "The gradients are those of the magnetic state, whose order, uneven filling of the orbitals or slight distortion can give a site a gradient or an asymmetry that the structure's symmetry forbids.", "The remaining notes are on the crystal's structure and ground state.", "Without a U, r²SCAN can turn an insulating oxide or halide with moments into a metal.", "The magnetic orders were compared without spin–orbit coupling, which is strong on Ru, and can change which is lowest.", "r²SCAN can give a metal moments that are too large, or that the real one lacks, and can choose the wrong order."], "values": {"sites": {"Ir": {"isomer_shift_mm_per_s": -0.62, "quadrupole_splitting_mm_per_s": 3.49, "Vzz_1e21_V_per_m2": 22.6, "asymmetry": 0, "Vzz_axis": "along c", "contact_hyperfine_field_T": null}}}, "structure": {"cell": {"a": 4.919, "c": 8.394}, "sites": [["Al", "2c", "1/3", "2/3", 0.25], ["Ru", "2b", 0, 0, 0], ["Ir", "2d", "2/3", "1/3", 0.25], ["O", "12i", 0.0138, 0.3434, 0.1278]], "relaxed_in": "r²SCAN", "starting_structure": "a calculated one from the Alexandria database"}, "ground_state": {"method": "r²SCAN", "program": "dft", "energy_above_hull_meV_per_atom": 82, "magnetic_order": "ferromagnetic"}, "notes_on_the_results": {"notes": ["The parameters are for atoms at rest. Velocities are for the γ ray of 73 keV. The splitting has the sign of eQVzz, for the ground level's tabulated quadrupole moment Q of +751 mb (Stone, IAEA, INDC(NDS)-0833, 2021).", "At Ir the calculation gives a contact hyperfine field of +11.6 T, counted as positive along the crystal's net spin moment.", "By Löwdin's projections in the DFT code, Ir's d orbitals hold 6.96 electrons, and dxy + dx²−y² − (dxz + dyz)/2 − dz² is +0.11, with z along the axis of Vzz. These counts move charge from anions to cations, so they compare only between sites with like neighbours, and to about 0.03 electron. A positive imbalance makes Vzz more positive, but uneven p orbitals, which aren't counted, often outweigh it.", "The isomer shift is against Ir metal, from the density at the nucleus by a straight line that is fitted to the measured shifts of 7 sites. So few sites make the known error itself unsure, and five of them are complex ions, which we calculated in salts of our own choice."]}, "run_times": {"this_property": ["r²SCAN single point with electric field gradients (18 atoms, 1,296 k-points, spin-polarised): 34 s on 16 vCPUs (Intel Xeon).", "r²SCAN single point with electric field gradients on a coarser k-mesh as a check (18 atoms, 600 k-points, spin-polarised): 78 s on 4 vCPUs (Intel Xeon).", "r²SCAN single point (18 atoms, 600 k-points, spin-polarised): 26 s on 16 vCPUs (AMD EPYC).", "Together these used 21 vCPU-minutes."]}}